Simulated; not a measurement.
{"formula": "C14H18O7", "space_group": "P2_1", "property": "effective masses", "method": {"name": "r²SCAN+rVV10 without spin–orbit coupling or phonons, as the bare bands' conductivity masses, averaged over each edge's carriers at 300 K", "program": "The DFT code and BoltzTraP2 26.3.1"}, "notes": ["A carrier's mass is the harmonic mean over directions.", "The distance to the next band is the least at one k-point, among the states within 0.1 eV of the edge.", "A density-of-states mass gives the effective density of states at 300 K, and can lie under the conductivity mass where a band isn't parabolic.", "Values are capped at 50 mₑ. A heavier mass is only rough, and the interpolation's noise can make it far too light.", "Coordinates of k are in the reciprocal axes of the conventional cell.", "The remaining notes are on the crystal's structure and ground state.", "In a crystal of molecules, the gap in r²SCAN+rVV10 was typically 35 to 45% narrower than by G₀W₀ in our tests."], "caution": "Some of these results are doubtful; see the notes after them.", "structure": {"cell": {"a": 8.919, "b": 6.127, "c": 12.698, "beta": 102.3}, "sites": [["C", "2a", 0.0295, 0, 0.152], ["C", "2a", 0.1041, 0.2159, 0.7831], ["C", "2a", 0.0995, 0.2191, 0.1934], ["C", "2a", 0.183, 0.698, 0.5845], ["C", "2a", 0.1906, 0.8433, 0.5017], ["C", "2a", 0.2685, 0.7369, 0.688], ["C", "2a", 0.2735, 0.8693, 0.1279], ["C", "2a", 0.2713, 0.1996, 0.2445], ["C", "2a", 0.2838, 0.0287, 0.5219], ["C", "2a", 0.2853, 0.1894, 0.4331], ["C", "2a", 0.3469, 0.7765, 0.0406], ["C", "2a", 0.3527, 0.0864, 0.1653], ["C", "2a", 0.3629, 0.9193, 0.7082], ["C", "2a", 0.3711, 0.0645, 0.6252], ["H", "2a", -0.0084, 0.3565, 0.0553], ["H", "2a", 0.0349, 0.2815, 0.2514], ["H", "2a", 0.0832, 0.5277, 0.9003], ["H", "2a", 0.095, 0.1112, 0.851], ["H", "2a", 0.0955, 0.1171, 0.7109], ["H", "2a", 0.1094, 0.5554, 0.5688], ["H", "2a", 0.1255, 0.8154, 0.4204], ["H", "2a", 0.2153, 0.2989, 0.8001], ["H", "2a", 0.1771, 0.282, 0.4164], ["H", "2a", 0.2607, 0.6279, 0.7538], ["H", "2a", 0.252, 0.2942, 0.058], ["H", "2a", 0.2894, 0.7565, 0.1965], ["H", "2a", 0.3191, 0.3649, 0.2598], ["H", "2a", 0.3798, 0.3067, 0.456], ["H", "2a", 0.4278, 0.9501, 0.7892], ["H", "2a", 0.4443, 0.2079, 0.6407], ["H", "2a", 0.4714, 0.0542, 0.205], ["H", "2a", 0.4537, 0.2138, 0.9847], ["O", "2a", 0.0184, 0.8702, 0.2395], ["O", "2a", 0.0911, 0.3671, 0.1057], ["O", "2a", 0.1155, 0.899, 0.0823], ["O", "2a", 0.2788, 0.746, 0.9483], ["O", "2a", 0.3014, 0.0728, 0.339], ["O", "2a", 0.3538, 0.2252, 0.0754], ["O", "2a", 0.4952, 0.7438, 0.077]], "relaxed_in": "r²SCAN+rVV10", "starting_structure": "a measured one from the Crystallography Open Database"}, "values": {"electron_mass_mₑ": 5.1, "electron_masses_by_direction_mₑ": {"along b": 2.1, "along a": 13, "normal to the ab plane": 33}, "electron_density_of_states_mass_mₑ": 8.9, "effective_density_of_conduction_states_at_300_K_per_cm3": 6.7e+20, "conduction_bottom_at": "zone-boundary point k = (0.5, 0.5, 0)", "distance_to_the_next_conduction_band_eV": 0.0, "hole_mass_mₑ": 27, "hole_masses_by_direction_mₑ": {"along b": 16, "along a": 23, "normal to the ab plane": "over 50"}, "hole_density_of_states_mass_mₑ": 14, "effective_density_of_valence_states_at_300_K_per_cm3": 1.3e+21, "valence_top_at": "zone-boundary point k = (0, 0, 0.5)", "distance_to_the_next_valence_band_eV": 0.0}, "ground_state": {"method": "r²SCAN+rVV10", "program": "dft", "energy_above_hull_meV_per_atom": 223, "magnetic_order": "none"}, "notes_on_the_results": {"notes": ["Two bands meet at the conduction bottom, to within 5 meV.", "Holes, whose edge lies at the zone-boundary point k = (0, 0, 0.5): 15.5 mₑ along b, 22.9 along a and 230 normal to the ab plane, with a harmonic mean of 26.7. Their density-of-states mass, with all bands and valleys, is 14.0 mₑ. At the edge's own wavevector, the next band lies 0.20 eV lower. Among the states within 0.1 eV of the edge, that vertical distance falls to zero.", "HSE06 puts the valence top near k = (0, 0.33, 0), so the holes' masses may differ from these.", "A check of the slopes at some points suggests that the interpolation makes the holes about 8% too light.", "The remaining notes are on the crystal's structure and ground state.", "Its volume ends 6% smaller than in the measured structure from which it began. The calculation leaves out thermal and zero-point expansion."], "on_the_method": {"known_error": "We have no test on crystals of molecules or on bands as narrow as its electrons' and holes', whose masses depend strongly on the functional, and whose real carriers often hop as small polarons."}}, "run_times": {"this_property": ["r²SCAN+rVV10 single point with band energies, 6 runs (78 atoms, 18 k-points): from 24 s (bands at 28 k-points) to 4.8 min (bands at 320 k-points) on 16 vCPUs, summing to 11 min.", "BoltzTraP2, band interpolation and Boltzmann transport (78 atoms, 10 bands, 287 irreducible k-points): 6 s on 4 vCPUs (Intel Xeon).", "Together these used 2.8 vCPU-hours."]}}